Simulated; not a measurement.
{"formula": "CaLaPd2P2", "space_group": "P-3m1", "property": "electric field gradients and quadrupole couplings", "method": {"name": "r²SCAN", "program": "dft", "known_error": "In our tests on 74 crystals, 83 quadrupole couplings of various elements lay typically 10% from the measured ones, and within 25% four times in five, though small ones can be far off."}, "notes": ["The gradients are for atoms at rest. Vzz is the tensor's principal value of largest size. A coupling is the size of eQVzz/h, for the isotope's tabulated quadrupole moment Q (Stone, IAEA, INDC(NDS)-0833, 2021)."], "caution": "Some of these results are doubtful; see the notes after them.", "values": {"sites": {"Ca": {"Vzz_1e21_V_per_m2": -0.82, "asymmetry": 0.0, "isotope": "43Ca", "quadrupole_coupling_size_MHz": 0.812, "highest_NQR_line_MHz": 0.174}, "La": {"Vzz_1e21_V_per_m2": -2.27, "asymmetry": 0.0, "Vzz_axis": "along c", "isotope": "139La", "quadrupole_coupling_size_MHz": 11.3, "highest_NQR_line_MHz": 2.42}, "Pd": {"Vzz_1e21_V_per_m2": null}, "P": {"Vzz_1e21_V_per_m2": -3.75, "asymmetry": 0.0}}}, "structure": {"cell": {"a": 4.176, "c": 8.125}, "sites": [["Ca", "1a", 0, 0, 0], ["La", "1b", 0, 0, 0.5], ["Pd", "2d", "1/3", "2/3", 0.2403], ["P", "2d", "1/3", "2/3", 0.7488]], "relaxed_in": "r²SCAN", "starting_structure": "a calculated one from the Alexandria database"}, "ground_state": {"method": "r²SCAN", "program": "dft", "energy_above_hull_meV_per_atom": 0, "magnetic_order": "none"}, "notes_on_the_results": {"notes": ["In 10²¹ V/m², Vzz comes out as +14.1 (asymmetry 0.00) at Pd. That isn't given as a value, since it's what is left of large parts that cancel, on which our codes have disagreed.", "At Ca and P, a coarser mesh of k-points may change the gradient by up to a quarter, or by 0.04 × 10²¹ V/m² where it is small."]}, "run_times": {"this_property": ["r²SCAN single point with electric field gradients (6 atoms, 4,000 k-points): 12 s on 16 vCPUs (AMD EPYC).", "r²SCAN single point with electric field gradients (6 atoms, 1,800 k-points): 19 s on 4 vCPUs (AMD EPYC).", "Together these used 4.5 vCPU-minutes."]}}